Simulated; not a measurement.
{"material": "amorphous B₁O₀.₆N₀.₆ on GaN", "family": "amorphous insulators on GaN and silicon carbide", "design": {"channel": "GaN", "host": "B", "guest": null, "share": 0.2, "nitrogen": 0.5}, "what": "one cell of amorphous B₁O₀.₆N₀.₆", "formula": "B65N39O39", "method": "Quenched from the melt with the learned potential PET-MAD, which also gave the vibrations, and relaxed with its cell in r²SCAN (our DFT code). The gap with vibrations is from one snapshot, so its difference from the gap at rest is noisy. A gap is at Γ. It passes over one filled level for every 20 anions, and up to as many empty ones that are spread over fewer than ten atoms. The optical permittivity is from r²SCAN in VASP.", "check_against_measurements": {"summary": "Barriers for holes were compared with 18 photoemission values from three groups, mostly of simple oxides on GaN. A change of insulator within one group's values was 0.63 eV off, against 1.03 eV for predicting no change, but among the metal oxides alone it was hardly better than predicting no change. Barriers for electrons failed the same check (1.6 eV off, no better than no change), and oxynitrides, the interface's own dipole and the other properties are unchecked.", "properties": {"barrier for holes": {"bar": "missed, with an error in a change of 0.63 eV, where 0.5 was allowed and predicting no change gives 1.03", "least_change_taken_as_resolved": "0.65 eV"}}, "failed": {"barrier for electrons": "an error in a change of 1.63 eV, against a bar of 0.50 and 1.60 for predicting no change"}}, "known_limit": "Against 12 measured cases on GaN and SiC, ten of this method's conduction edges were within about 0.8 eV, as often high as low. MgO's was about 3 eV too low, and that of an oxide of Al and Ti 1.5 eV too high. So a change in the barrier for electrons between insulators was no better than predicting none.", "caveats": ["By our own rule, a cell is partly crystallised if its cations' strongest Bragg peak is over half a perfect crystal's. Glassy ones have 0.15 to 0.4 of it, and some lie between.", "The hybrid's gaps of these glasses can miss those of real films by about 2 eV either way. Silica's is 9.9 eV against a measured 8.9 (Afanas'ev and Stesmans, 2000), and MgO's barriers on GaN are 2.3 eV for holes and 0.1 for electrons, against a measured 1.2 and 2.8 (Supardan and colleagues, 2019)."], "quench_ps": 13.8, "partly_crystallised": false, "density_g_cm3": 1.747, "optical_permittivity_zz": 2.803, "gap_ev": {"r2scan": 3.84, "hse06": 4.729, "dielectric_dependent_pbe0": 6.446, "dielectric_dependent_pbe0_with_vibrations": 5.707}, "cations": {"B": {"anions_around": 2.877, "median_bond_angstrom": 1.401}}, "largest_force_left_ev_angstrom": 0.048, "structure_from_learned_potential": {"lattice_angstrom": [[12.487, 0.0, 0.0], [0.0, 12.487, 0.0], [0.0, 0.0, 12.487]], "sites_fractional": [["B", 0.0634, 0.8872, 0.6757], ["N", 0.1762, 0.0469, 0.0402], ["N", 0.1315, 0.817, 0.8688], ["N", 0.6834, 0.8567, 0.6937], ["N", 0.9376, 0.8294, 0.9316], ["B", 0.8576, 0.5187, 0.3034], ["O", 0.2691, 0.7507, 0.9817], ["B", 0.3505, 0.7177, 0.6717], ["B", 0.8961, 0.5507, 0.8357], ["N", 0.935, 0.7381, 0.488], ["B", 0.64, 0.1456, 0.077], ["N", 0.4999, 0.5281, 0.7488], ["N", 0.4332, 0.8827, 0.8986], ["B", 0.4635, 0.4043, 0.0058], ["O", 0.426, 0.6833, 0.0623], ["N", 0.3093, 0.7676, 0.7681], ["O", 0.5501, 0.165, 0.1416], ["O", 0.2231, 0.0736, 0.6845], ["B", 0.6686, 0.7573, 0.6849], ["B", 0.1196, 0.2268, 0.3823], ["O", 0.2824, 0.6926, 0.5905], ["B", 0.5302, 0.3271, 0.615], ["B", 0.8682, 0.4382, 0.4659], ["B", 0.2904, 0.633, 0.2428], ["B", 0.4911, 0.1863, 0.7531], ["O", 0.4583, 0.6954, 0.6557], ["O", 0.1327, 0.7286, 0.4853], ["O", 0.2661, 0.3866, 0.5008], ["B", 0.6754, 0.2594, 0.7267], ["N", 0.6471, 0.6486, 0.6841], ["O", 0.3572, 0.9807, 0.0507], ["B", 0.8188, 0.2314, 0.848], ["B", 0.5596, 0.4379, 0.4495], ["O", 0.4033, 0.2777, 0.1876], ["B", 0.0665, 0.9107, 0.2848], ["O", 0.0502, 0.1483, 0.6996], ["B", 0.7217, 0.584, 0.7524], ["N", 0.6723, 0.5433, 0.8501], ["O", 0.7591, 0.7785, 0.0176], ["B", 0.6994, 0.7734, 0.114], ["O", 0.8426, 0.283, 0.9397], ["N", 0.5044, 0.1175, 0.843], ["N", 0.3541, 0.4033, 0.0384], ["B", 0.1009, 0.307, 0.9059], ["B", 0.5092, 0.7511, 0.0822], ["B", 0.3727, 0.82, 0.844], ["N", 0.3312, 0.5771, 0.3235], ["N", 0.7368, 0.2006, 0.0979], ["B", 0.3403, 0.074, 0.2927], ["O", 0.2498, 0.0933, 0.2552], ["O", 0.6588, 0.9951, 0.8289], ["B", 0.1824, 0.7407, 0.5807], ["B", 0.3701, 0.404, 0.5258], ["N", 0.4333, 0.054, 0.335], ["O", 0.8471, 0.566, 0.9318], ["O", 0.5082, 0.4688, 0.9314], ["N", 0.0915, 0.9854, 0.208], ["N", 0.1383, 0.7976, 0.6704], ["B", 0.4195, 0.4512, 0.7253], ["O", 0.7083, 0.506, 0.0411], ["B", 0.335, 0.3157, 0.7086], ["O", 0.1341, 0.8564, 0.065], ["B", 0.85, 0.8068, 0.9774], ["N", 0.2162, 0.3444, 0.1324], ["B", 0.7638, 0.2713, 0.1913], ["N", 0.5971, 0.0533, 0.4635], ["B", 0.8559, 0.8046, 0.4504], ["B", 0.2699, 0.17, 0.6922], ["B", 0.1257, 0.0938, 0.2487], ["B", 0.1758, 0.8076, 0.9757], ["O", 0.7108, 0.2215, 0.8215], ["N", 0.4192, 0.3688, 0.6277], ["N", 0.0896, 0.2144, 0.9641], ["B", 0.7147, 0.3414, 0.5567], ["O", 0.8927, 0.195, 0.7789], ["N", 0.045, 0.8466, 0.3603], ["O", 0.3404, 0.406, 0.7825], ["B", 0.7973, 0.28, 0.0384], ["B", 0.1335, 0.9582, 0.1021], ["O", 0.9907, 0.8902, 0.7567], ["B", 0.6761, 0.9616, 0.7281], ["B", 0.9985, 0.2204, 0.7627], ["B", 0.5992, 0.0644, 0.89], ["N", 0.8363, 0.5666, 0.7346], ["B", 0.7661, 0.4627, 0.125], ["N", 0.2552, 0.6858, 0.1624], ["B", 0.0415, 0.7734, 0.4431], ["O", 0.6082, 0.712, 0.1025], ["B", 0.1918, 0.7905, 0.7733], ["B", 0.905, 0.6258, 0.4576], ["B", 0.6456, 0.0451, 0.5537], ["B", 0.8952, 0.52, 0.6429], ["B", 0.8066, 0.3305, 0.3663], ["N", 0.7999, 0.3476, 0.4843], ["O", 0.5321, 0.3327, 0.0564], ["O", 0.9682, 0.4405, 0.6659], ["B", 0.2073, 0.3033, 0.547], ["N", 0.8838, 0.537, 0.5272], ["B", 0.7414, 0.538, 0.9444], ["O", 0.1055, 0.1817, 0.1642], ["O", 0.9969, 0.5092, 0.8372], ["O", 0.3164, 0.125, 0.9318], ["O", 0.6872, 0.0445, 0.6474], ["N", 0.7539, 0.2623, 0.2997], ["O", 0.891, 0.6145, 0.3483], ["B", 0.1508, 0.2812, 0.1994], ["B", 0.5606, 0.5127, 0.8499], ["B", 0.1204, 0.1505, 0.0425], ["O", 0.6279, 0.0757, 0.9929], ["B", 0.2842, 0.0477, 0.0056], ["B", 0.5319, 0.6242, 0.6917], ["B", 0.0168, 0.8454, 0.8552], ["N", 0.7332, 0.8228, 0.2065], ["B", 0.7546, 0.8408, 0.3047], ["B", 0.3899, 0.5178, 0.3796], ["O", 0.4935, 0.8605, 0.0842], ["N", 0.766, 0.5255, 0.226], ["N", 0.6009, 0.3671, 0.5353], ["B", 0.0076, 0.4227, 0.7683], ["N", 0.2394, 0.272, 0.652], ["B", 0.2373, 0.3848, 0.0221], ["N", 0.0448, 0.3214, 0.8027], ["N", 0.8884, 0.4222, 0.352], ["O", 0.0881, 0.1273, 0.3501], ["N", 0.5637, 0.251, 0.6954], ["O", 0.1336, 0.2474, 0.4898], ["O", 0.175, 0.388, 0.9355], ["N", 0.3706, 0.2004, 0.7534], ["O", 0.7413, 0.3136, 0.6606], ["B", 0.4977, 0.2588, 0.1309], ["N", 0.4415, 0.4532, 0.4516], ["B", 0.3319, 0.342, 0.1347], ["N", 0.7778, 0.8598, 0.4096], ["B", 0.682, 0.5099, 0.2951], ["B", 0.317, 0.7064, 0.0716], ["N", 0.615, 0.4908, 0.3699], ["O", 0.1463, 0.3022, 0.3067], ["N", 0.8116, 0.3599, 0.1205], ["O", 0.0767, 0.9775, 0.6142], ["B", 0.1123, 0.0684, 0.6649], ["B", 0.5161, 0.0546, 0.397], ["B", 0.3927, 0.1405, 0.8605], ["B", 0.4297, 0.9086, 0.0097]]}, "structure_after_r2scan": {"lattice_angstrom": [[12.062, 0.052, -0.036], [0.052, 11.91, -0.748], [-0.036, -0.748, 12.439]], "sites_fractional": [["B", 0.0469, 0.8747, 0.684], ["N", 0.1693, 0.0365, 0.0334], ["N", 0.1392, 0.7992, 0.8686], ["N", 0.7463, 0.8315, 0.6314], ["N", 0.9501, 0.8363, 0.9538], ["B", 0.8588, 0.5274, 0.3215], ["O", 0.2875, 0.7198, 0.9695], ["B", 0.3508, 0.7033, 0.644], ["B", 0.9041, 0.5686, 0.8626], ["N", 0.9213, 0.773, 0.5169], ["B", 0.6449, 0.1244, 0.0511], ["N", 0.4973, 0.5387, 0.7627], ["N", 0.4476, 0.8604, 0.8856], ["B", 0.4653, 0.3967, 0.0026], ["O", 0.4584, 0.6852, 0.0571], ["N", 0.31, 0.7413, 0.751], ["O", 0.549, 0.1434, 0.1134], ["O", 0.2062, 0.0618, 0.65], ["B", 0.7016, 0.739, 0.6613], ["B", 0.0968, 0.255, 0.3818], ["O", 0.2827, 0.6994, 0.5562], ["B", 0.5288, 0.3176, 0.6134], ["B", 0.8733, 0.4485, 0.4786], ["B", 0.3118, 0.6082, 0.2287], ["B", 0.4823, 0.1677, 0.7326], ["O", 0.4619, 0.6715, 0.6303], ["O", 0.1191, 0.7566, 0.4696], ["O", 0.2542, 0.4082, 0.5199], ["B", 0.6737, 0.228, 0.7077], ["N", 0.6522, 0.6512, 0.7006], ["O", 0.3605, 0.9779, 0.0345], ["B", 0.8102, 0.2076, 0.8398], ["B", 0.5626, 0.4378, 0.4661], ["O", 0.405, 0.2715, 0.1766], ["B", 0.0464, 0.9213, 0.2833], ["O", 0.038, 0.1614, 0.6602], ["B", 0.7253, 0.5997, 0.7794], ["N", 0.6715, 0.5642, 0.8725], ["O", 0.7674, 0.82, 0.0539], ["B", 0.7208, 0.8074, 0.1556], ["O", 0.8222, 0.2802, 0.9306], ["N", 0.4964, 0.0932, 0.8136], ["N", 0.3542, 0.4017, 0.0403], ["B", 0.0866, 0.3027, 0.9117], ["B", 0.534, 0.7667, 0.091], ["B", 0.3805, 0.7922, 0.8316], ["N", 0.3421, 0.5477, 0.3072], ["N", 0.7432, 0.1826, 0.0858], ["B", 0.3328, 0.1073, 0.3084], ["O", 0.2426, 0.1094, 0.256], ["O", 0.6528, 0.9532, 0.7824], ["B", 0.177, 0.7493, 0.5618], ["B", 0.3653, 0.4076, 0.5345], ["N", 0.4215, 0.109, 0.3676], ["O", 0.8517, 0.5829, 0.96], ["O", 0.5121, 0.4589, 0.9308], ["N", 0.0835, 0.9848, 0.204], ["N", 0.1336, 0.7903, 0.6669], ["B", 0.4145, 0.455, 0.736], ["O", 0.7056, 0.5167, 0.0569], ["B", 0.3275, 0.314, 0.7079], ["O", 0.1562, 0.8386, 0.0673], ["B", 0.8607, 0.8319, 0.0065], ["N", 0.2129, 0.3511, 0.1364], ["B", 0.7636, 0.2644, 0.1876], ["N", 0.6155, 0.0441, 0.4336], ["B", 0.8231, 0.8407, 0.5334], ["B", 0.2553, 0.1636, 0.6702], ["B", 0.1152, 0.1033, 0.2462], ["B", 0.1922, 0.7839, 0.9711], ["O", 0.7036, 0.1866, 0.8003], ["N", 0.4163, 0.3668, 0.6312], ["N", 0.0776, 0.2077, 0.9626], ["B", 0.7217, 0.3316, 0.5595], ["O", 0.8948, 0.1609, 0.7799], ["N", 0.0097, 0.8726, 0.3622], ["O", 0.3336, 0.4117, 0.7903], ["B", 0.7911, 0.273, 0.0333], ["B", 0.1353, 0.9494, 0.0998], ["O", 0.9864, 0.8833, 0.7759], ["B", 0.6913, 0.9419, 0.6806], ["B", 0.9872, 0.2145, 0.75], ["B", 0.5967, 0.0356, 0.8525], ["N", 0.843, 0.5859, 0.7624], ["B", 0.7605, 0.4689, 0.1383], ["N", 0.2848, 0.663, 0.1501], ["B", 0.0168, 0.8057, 0.4466], ["O", 0.6265, 0.743, 0.1473], ["B", 0.192, 0.7736, 0.765], ["B", 0.9018, 0.6503, 0.4862], ["B", 0.6893, 0.9978, 0.4995], ["B", 0.9022, 0.5373, 0.6627], ["B", 0.8105, 0.3319, 0.369], ["N", 0.8089, 0.3511, 0.4908], ["O", 0.5342, 0.3175, 0.0431], ["O", 0.9754, 0.4509, 0.6767], ["B", 0.1883, 0.3228, 0.5531], ["N", 0.8859, 0.5573, 0.5498], ["B", 0.7422, 0.5538, 0.9667], ["O", 0.0928, 0.1871, 0.161], ["O", 0.0078, 0.523, 0.8577], ["O", 0.3033, 0.1025, 0.9076], ["O", 0.6808, 0.0214, 0.6134], ["N", 0.7532, 0.2598, 0.2959], ["O", 0.8926, 0.6295, 0.3753], ["B", 0.1422, 0.293, 0.2012], ["B", 0.559, 0.5225, 0.863], ["B", 0.1089, 0.1455, 0.0394], ["O", 0.6363, 0.0535, 0.9544], ["B", 0.2784, 0.0357, 0.9895], ["B", 0.5328, 0.6215, 0.6957], ["B", 0.0231, 0.8404, 0.8687], ["N", 0.7689, 0.8554, 0.2507], ["B", 0.7848, 0.8872, 0.3503], ["B", 0.393, 0.5014, 0.3791], ["O", 0.5172, 0.8762, 0.0725], ["N", 0.7615, 0.5345, 0.247], ["N", 0.6049, 0.3641, 0.5444], ["B", 0.0092, 0.4288, 0.7797], ["N", 0.2291, 0.2729, 0.6447], ["B", 0.2329, 0.3871, 0.0283], ["N", 0.028, 0.3197, 0.8088], ["N", 0.8923, 0.4284, 0.3623], ["O", 0.068, 0.1474, 0.3455], ["N", 0.5578, 0.2311, 0.6789], ["O", 0.1011, 0.2854, 0.4913], ["O", 0.1665, 0.3873, 0.9426], ["N", 0.3593, 0.1899, 0.7396], ["O", 0.7476, 0.2834, 0.6524], ["B", 0.4981, 0.2441, 0.1134], ["N", 0.4396, 0.4461, 0.4595], ["B", 0.3319, 0.3418, 0.133], ["N", 0.7791, 0.9172, 0.4629], ["B", 0.6789, 0.5208, 0.319], ["B", 0.3429, 0.6896, 0.0612], ["N", 0.6213, 0.5026, 0.4013], ["O", 0.1339, 0.3255, 0.3097], ["N", 0.8028, 0.3588, 0.1237], ["O", 0.0371, 0.9608, 0.6194], ["B", 0.0901, 0.0609, 0.6411], ["B", 0.5216, 0.0766, 0.3984], ["B", 0.3819, 0.1203, 0.8379], ["B", 0.4442, 0.9055, 0.9963]]}, "run_times": ["r²SCAN and HSE06 on the channel's crystal in our DFT code (4 atoms): 11 s on 16 vCPUs (Intel Xeon).", "melt, quench and vibrations of the glass with PET-MAD, 6 runs (143 atoms): 3,389 to 4,560 s each on 4 vCPUs (AMD EPYC).", "r²SCAN relaxation of the glass in our DFT code, 6 runs (143 atoms): 222 to 706 s each on 16 vCPUs (AMD EPYC).", "levels of the glass in our DFT code, once with HSE06 and twice with dielectric-dependent PBE0, 6 runs (143 atoms): 237 to 457 s each on 16 vCPUs (AMD EPYC, Intel Xeon).", "melt and quench of the insulator on the channel with PET-MAD, 10 runs (327 atoms): 927 to 4,980 s each on 16 vCPUs (AMD EPYC, Intel Xeon).", "r²SCAN relaxation of the stack in our DFT code, 10 runs (417 atoms): 541 to 2,283 s each on 16 vCPUs (AMD EPYC, Intel Xeon)."]}